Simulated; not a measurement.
{"formula": "Ra2GeTe2Se2", "space_group": "P2_1/m", "property": "electric field gradients and quadrupole couplings", "method": {"name": "r²SCAN+rVV10", "program": "dft", "known_error": "In our tests on 74 crystals, 83 quadrupole couplings of various elements lay typically 10% from the measured ones, and within 25% four times in five, though small ones can be far off."}, "notes": ["The gradients are for atoms at rest. Vzz is the tensor's principal value of largest size. A coupling is the size of eQVzz/h, for the isotope's tabulated quadrupole moment Q (Stone, IAEA, INDC(NDS)-0833, 2021). A site's number counts its element's sites in the structure's order.", "Spin–orbit coupling is left out, which can move the gradients at and beside Te. In our tests it moved some heavy elements' by next to nothing, and Bi's in Bi₂Se₃ by over half.", "We haven't compared a gradient at Ra1 and Ra2 with measurement, so the known error doesn't cover it.", "The remaining notes are on the crystal's structure and ground state.", "Nearly all the compounds of Ra from which the hull is built are copies of like elements' compounds, so a missing competing phase is likelier than usual.", "The gap in r²SCAN+rVV10 is typically 20 to 30% too narrow, by our tests.", "With spin–orbit coupling a gap in r²SCAN+rVV10 is usually too narrow, so it needn't be nearer the real one than the gap without."], "structure": {"cell": {"a": 7.489, "b": 7.329, "c": 9.635, "beta": 108.89}, "sites": [["Ra", "2e", 0.213, 0.25, 0.0503], ["Ra", "2e", 0.2416, 0.25, 0.562], ["Ge", "2e", 0.7939, 0.25, 0.2045], ["Te", "2e", 0.6068, 0.25, 0.3874], ["Te", "2e", 0.6276, 0.25, 0.9239], ["Se", "4f", 0.0005, 0.4971, 0.7399]], "relaxed_in": "r²SCAN+rVV10", "starting_structure": "a guess, made by putting other elements into another crystal's structure, with its cell estimated from like compounds, by learned potentials and a fit to DFT's volumes"}, "values": {"sites": {"Ra1": {"Vzz_1e21_V_per_m2": -11.3, "asymmetry": 0.62}, "Ra2": {"Vzz_1e21_V_per_m2": 13.8, "asymmetry": 0.11}, "Ge": {"Vzz_1e21_V_per_m2": 1.68, "asymmetry": 0.63, "Vzz_axis": "at 86° to its shortest bond (to Se)", "isotope": "73Ge", "quadrupole_coupling_size_MHz": 7.98, "highest_NQR_line_MHz": 1.29}, "Te1": {"Vzz_1e21_V_per_m2": 54.0, "asymmetry": 0.04}, "Te2": {"Vzz_1e21_V_per_m2": 55.1, "asymmetry": 0.12}, "Se": {"Vzz_1e21_V_per_m2": 32.7, "asymmetry": 0.03}}}, "ground_state": {"method": "r²SCAN+rVV10", "program": "dft", "energy_above_hull_meV_per_atom": 0, "magnetic_order": "none"}, "notes_on_the_results": {"notes": ["By Löwdin's projections, Ge's p orbital along the axis of Vzz holds 0.81 electrons, and the two across it 0.78 each on average. These counts move charge from anions to cations, so they compare only between sites with like neighbours, and to about 0.03 electron. In our tests an imbalance of under 0.2 electron followed the gradient poorly."]}, "run_times": {"this_property": ["r²SCAN+rVV10 single point with electric field gradients (14 atoms, 80 k-points): 21 s on 16 vCPUs (Intel Xeon).", "r²SCAN+rVV10 single point (14 atoms, 80 k-points): 16 s on 16 vCPUs (AMD EPYC).", "Together these used 9.9 vCPU-minutes."]}}